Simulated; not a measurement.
{"reaction": "Si(OiPr)4 → SiH(OiPr)3 + Me2CO", "what": "β-Hydride elimination from OiPr in tetraisopropoxysilane, in the gas", "ligands": {"OiPr": "isopropoxo"}, "about": "Each species is calculated as one uncharged molecule in vacuum, in its lowest form found, whatever its form in a real solid, liquid or vapour. Molecules are chosen to fill series, and some have never been made.", "series": ["β-Hydride elimination from OiPr in M(OiPr)4, in the gas", "β-Hydride elimination from X in SiX4, in the gas", "β-Hydride elimination from OiPr in Si(OiPr)Z3, in the gas"], "method": {"program": "The DFT code, in Gaussian basis sets, with all electrons and scalar relativity (X2C).", "structures": "Shapes, conformers and spins were searched with the learned potential OrbMol-v2. The lowest few of each spin were then relaxed in PBE0-D3(BJ), which also gave the harmonic vibrations. That used x2c-TZVPPall on C and H, and the energies' basis on other atoms.", "energies": "Single points on those structures, each with a search for lower electronic states, in x2c-TZVPPall (quadruple zeta from K on) with added diffuse functions, and with no counterpoise correction. Open shells are unrestricted, and so is a singlet where that lowers it. Each species has the spin that is lowest in ωB97M-V, which is the main method. ωB97M(2) is a double hybrid.", "CCSD(T)": "On restricted Hartree–Fock orbitals, in x2c-TZVPPall, plus MP2's change on going to x2c-QZVPPall with added diffuse functions. Hf to Hg instead have cc-pwCVTZ-PP and cc-pwCVQZ-PP, with core potentials. The valence is correlated, with any shells just under it, and the rest is frozen. It isn't extrapolated to a complete basis.", "thermal_terms": "An ideal gas at 1 bar, of rigid rotors with PBE0-D3(BJ)'s unscaled harmonic vibrations. The entropy of modes under about 100 cm⁻¹ is damped by Grimme's formula. Only one conformer counts, so entropies and free energies of floppy molecules are rough. All the methods share these terms, and the spin–orbit shift.", "charges_and_bond_orders": "Intrinsic charges and spin populations come from the DFT code's own form of intrinsic atomic orbitals, and bond orders are Wiberg–Mayer indices in similar orbitals.", "spin_orbit_coupling": "Only degenerate radicals' first-order lowering is counted, from their PBE0 orbitals, or for a free atom from the DFT code's built-in PBE atom."}, "check_against_measurements": "This kind of step is unchecked, as the check had no such case. On 16 measured enthalpies of reductive elimination (of H2, CH4, SiH4 or a halogen, mostly from groups 13 and 14), ωB97M-V is off by a mean of 11 kJ/mol (3.7%), and passes the marks that were set beforehand.", "check_of_the_search": "Of 139 random reactions that were searched again, with 2.5 times the effort and other random starts, 0 of 263 species and 2 of 32 saddles came out over 4 kJ/mol lower. The largest fall in a barrier was 41 kJ/mol (13%). The reaction enthalpies moved by a mean of 0.1 kJ/mol (0.04%). That leaves out 1 whose repeat hadn't ended.", "products_less_reactants": {"enthalpy_at_298_K_kJ_per_mol": {"ωB97M-V": 176.6, "PBE0-D3(BJ)": 174.8, "r²SCAN-D4": 174.3, "ωB97M(2)": 174.2, "CCSD(T)": 179.4}, "agreement": "The 5 values agree on its sign. They span 5 kJ/mol, or 3% of ωB97M-V's.", "its_parts_kJ_per_mol": {"ωB97M-V electronic energy": 193.4, "spin–orbit shift": 0.0, "PBE0-D3(BJ) zero-point energy": -18.8, "heating to 298 K": 1.9}, "PBE0-D3(BJ)_entropy_at_298_K_J_per_mol_K": 207, "ωB97M-V_Gibbs_energy_at_1_bar_kJ_per_mol": {"298 K": 115, "500 K": 71, "700 K": 28}, "D3(BJ)_dispersion's_part_of_PBE0's_value_kJ_per_mol": 17.5}, "barrier": {"path": "One step, in the reactant's spin, in which a hydrogen moves from the ligand's β carbon to the centre, through a four-membered ring. No other mechanism was searched, and one may be faster.", "search": "It's the lowest found in 48 tries with the learned potential OrbMol-v2, refined in PBE0-D3(BJ). Only the potential's own saddle, which lies close by, was followed downhill to both sides.", "check_against_measurements": "This reaction counts as unchecked, as the check had too few cases like it. A check on 9 measured activation energies (of β-hydride elimination from alkyls of B, Al and Ga, and of the decay of SiH4, Si2H6 and GeH4) missed its marks, as only 5 gave a saddle in PBE0. With ωB97M-V added for such saddles, 9 of the same cases give one, and ωB97M-V is off by a mean of 10 kJ/mol (6.3%), and most on Si2H6, whose saddle lies under its products. Its changes between like molecules are 83% off, and too few are clear for a verdict.", "from_the_separate_reactants_to_the_saddle_without_tunnelling": {"enthalpy_at_298_K_kJ_per_mol": {"ωB97M-V": 292.3, "PBE0-D3(BJ)": 284.3, "r²SCAN-D4": 274.6, "ωB97M(2)": 296.7, "CCSD(T)": 302.4}, "agreement": "The 5 values agree on its sign. They span 28 kJ/mol, or 10% of ωB97M-V's.", "its_parts_kJ_per_mol": {"ωB97M-V electronic energy": 307.5, "spin–orbit shift": 0.0, "PBE0-D3(BJ) zero-point energy": -13.6, "heating to 298 K": -1.6}, "PBE0-D3(BJ)_entropy_at_298_K_J_per_mol_K": -7, "ωB97M-V_Gibbs_energy_at_1_bar_kJ_per_mol": {"298 K": 294, "500 K": 294, "700 K": 293}, "D3(BJ)_dispersion's_part_of_PBE0's_value_kJ_per_mol": -5.9}, "saddle_in_PBE0-D3(BJ)": {"imaginary_wavenumber_cm⁻¹": 483, "breaking": [{"bond": "C–H", "length_Å": 1.59, "order": 0.27}, {"bond": "Si–O", "length_Å": 2.072, "order": 0.26}], "forming": [{"bond": "Si–H", "length_Å": 1.571, "order": 0.48}], "moving_hydrogen's_intrinsic_charge_e": -0.15, "centre's_intrinsic_charge_e": 1.63, "atoms_Å": "Si 0.000 0.000 0.000; C 0.584 -1.810 2.722; C 1.143 -2.112 1.343; C 1.290 -3.600 1.108; O 0.306 -1.601 0.327; H 1.223 -2.239 3.497; H -0.418 -2.233 2.825; H 0.527 -0.733 2.891; H 2.126 -1.634 1.255; H 1.684 -3.790 0.108; H 1.971 -4.043 1.838; H 0.320 -4.095 1.193; C -1.472 -1.106 -3.459; C -0.426 -1.246 -2.376; C 0.977 -1.337 -2.938; O -0.537 -0.099 -1.535; H -1.446 -1.966 -4.130; H -1.292 -0.202 -4.045; H -2.470 -1.039 -3.024; H -0.628 -2.142 -1.783; H 1.705 -1.441 -2.131; H 1.072 -2.203 -3.597; H 1.215 -0.438 -3.509; C -3.001 1.206 0.311; C -1.611 1.535 0.782; C -1.477 1.990 2.210; O -0.752 1.929 -0.071; H -3.550 0.595 1.026; H -3.524 2.161 0.195; H -2.957 0.721 -0.662; H -1.153 0.039 1.066; H -0.430 2.001 2.508; H -1.853 3.018 2.248; H -2.062 1.382 2.899; C 3.321 1.928 1.002; C 2.036 1.896 0.203; C 2.269 2.093 -1.279; O 1.430 0.634 0.446; H 3.121 1.763 2.061; H 3.815 2.895 0.890; H 4.005 1.149 0.657; H 1.360 2.677 0.558; H 2.748 3.057 -1.464; H 1.324 2.068 -1.821; H 2.918 1.305 -1.669"}}, "rates": {"method": "Transition-state theory for this one path, with no tunnelling or recrossing. It's capped where the step or its reverse would outrun the collisions of hard spheres 5 Å across. It's the forward rate alone, in the high-pressure limit, so a small molecule at a reactor's pressure can be far slower, and a surface far faster. The rates aren't checked against measurements, and an error of 10 kJ/mol changes one 8-fold at 300 °C. The methods share their entropies, whose error can be tenfold too, and isn't in the spread.", "200 °C": {"log10_of_the_rate_per_s": {"ωB97M-V": -19.5, "PBE0-D3(BJ)": -18.6, "r²SCAN-D4": -17.5, "ωB97M(2)": -20.0, "CCSD(T)": -20.6}, "spread_across_methods_in_powers_of_ten": 3.1, "in_ωB97M-V": {"set_by": "the saddle", "ΔH_kJ_per_mol": 292, "log10_of_the_prefactor_of_exp(−ΔH/RT)_per_s": 12.8}}, "300 °C": {"log10_of_the_rate_per_s": {"ωB97M-V": -13.7, "PBE0-D3(BJ)": -13.0, "r²SCAN-D4": -12.1, "ωB97M(2)": -14.1, "CCSD(T)": -14.6}, "spread_across_methods_in_powers_of_ten": 2.5, "in_ωB97M-V": {"set_by": "the saddle", "ΔH_kJ_per_mol": 292, "log10_of_the_prefactor_of_exp(−ΔH/RT)_per_s": 12.9}}, "400 °C": {"log10_of_the_rate_per_s": {"ωB97M-V": -9.6, "PBE0-D3(BJ)": -9.0, "r²SCAN-D4": -8.2, "ωB97M(2)": -9.9, "CCSD(T)": -10.4}, "spread_across_methods_in_powers_of_ten": 2.2, "in_ωB97M-V": {"set_by": "the saddle", "ΔH_kJ_per_mol": 292, "log10_of_the_prefactor_of_exp(−ΔH/RT)_per_s": 13.1}}}, "species": [{"species": "Si(OiPr)4", "name": "tetraisopropoxysilane", "formula": "C12H28O4Si", "spin": "singlet", "starts_relaxed": {"by the learned potential": 48, "by DFT, until clearly higher": 2}, "in_PBE0-D3(BJ)": {"bonds_to_the_centre": [{"ligand": "OiPr", "count": 4, "distances_Å": {"Si–O": 1.626}, "bond_order": 0.77, "relaxed_force_constant_N_per_m": 497, "ligand's_intrinsic_charge_e": -0.45}], "angles_degrees": {"O–Si–O": [108, 113]}, "centre's_charge_e": {"intrinsic": 1.8, "Bader": 3.27}, "dipole_moment_D": 0.0, "highest_filled_level_eV": -7.96, "orbital_gap_eV": 7.76, "zero_point_energy_kJ_per_mol": 1042.8, "entropy_at_298_K_J_per_mol_K": 653, "strongest_harmonic_infrared_bands_[cm⁻¹,km/mol]": [[1073, 437], [1084, 650], [1152, 444], [1200, 157], [1411, 164]], "atoms_Å": "Si 0.000 0.000 0.000; C -0.275 -3.445 0.808; C -0.420 -2.140 1.561; C -1.358 -2.247 2.743; O -0.934 -1.145 0.678; H 0.123 -4.225 1.461; H 0.401 -3.320 -0.038; H -1.248 -3.770 0.433; H 0.569 -1.827 1.920; H -1.001 -2.995 3.453; H -1.438 -1.289 3.259; H -2.355 -2.538 2.404; C -1.536 1.071 -3.303; C -1.724 0.263 -2.038; C -3.168 0.205 -1.589; O -0.937 0.862 -1.011; H -0.485 1.092 -3.594; H -1.867 2.099 -3.142; H -2.115 0.645 -4.124; H -1.366 -0.760 -2.215; H -3.541 1.213 -1.398; H -3.254 -0.379 -0.672; H -3.792 -0.256 -2.357; C 2.548 -0.691 -2.728; C 2.298 -0.048 -1.382; C 3.516 -0.074 -0.484; O 1.233 -0.751 -0.747; H 3.354 -0.180 -3.257; H 2.830 -1.738 -2.595; H 1.650 -0.654 -3.345; H 1.997 0.996 -1.539; H 3.827 -1.106 -0.307; H 4.347 0.464 -0.945; H 3.288 0.391 0.475; C -0.068 3.317 1.267; C -0.155 1.927 1.860; C 0.339 1.866 3.288; O 0.638 1.034 1.079; H 0.968 3.662 1.276; H -0.426 3.311 0.237; H -0.673 4.020 1.843; H -1.202 1.595 1.832; H -0.245 2.530 3.927; H 1.386 2.173 3.334; H 0.263 0.851 3.679"}}, {"species": "SiH(OiPr)3", "name": "triisopropoxysilane", "formula": "C9H22O3Si", "spin": "singlet", "starts_relaxed": {"by the learned potential": 48, "by DFT, until clearly higher": 2}, "in_PBE0-D3(BJ)": {"bonds_to_the_centre": [{"ligand": "H", "count": 1, "distances_Å": {"Si–H": 1.478}, "bond_order": 0.85, "relaxed_force_constant_N_per_m": 288, "ligand's_intrinsic_charge_e": -0.2}, {"ligand": "OiPr", "count": 2, "distances_Å": {"Si–O": 1.636}, "bond_order": 0.76, "relaxed_force_constant_N_per_m": 464, "ligand's_intrinsic_charge_e": -0.46}, {"ligand": "OiPr", "count": 1, "distances_Å": {"Si–O": 1.624}, "bond_order": 0.8, "relaxed_force_constant_N_per_m": 498, "ligand's_intrinsic_charge_e": -0.44}], "angles_degrees": {"H–Si–O": [106, 109, 114], "O–Si–O": [106, 108, 114]}, "centre's_charge_e": {"intrinsic": 1.54, "Bader": 3.15}, "dipole_moment_D": 1.42, "highest_filled_level_eV": -7.94, "orbital_gap_eV": 7.76, "zero_point_energy_kJ_per_mol": 804.5, "entropy_at_298_K_J_per_mol_K": 564, "strongest_harmonic_infrared_bands_[cm⁻¹,km/mol]": [[841, 120], [1078, 614], [1154, 330], [2245, 113], [3134, 211]], "atoms_Å": "Si 0.000 0.000 0.000; H 0.071 1.427 -0.379; C -3.165 -0.662 -1.184; C -1.881 -0.342 -1.923; C -1.837 -0.967 -3.300; O -0.760 -0.824 -1.192; H -3.178 -0.182 -0.204; H -3.256 -1.741 -1.041; H -4.031 -0.312 -1.749; H -1.794 0.749 -2.026; H -1.911 -2.053 -3.220; H -0.899 -0.723 -3.801; H -2.664 -0.607 -3.914; C 2.143 -2.576 -1.145; C 2.303 -1.092 -0.897; C 3.723 -0.709 -0.541; O 1.458 -0.701 0.182; H 2.785 -2.901 -1.966; H 2.419 -3.136 -0.248; H 1.109 -2.808 -1.398; H 2.005 -0.550 -1.805; H 4.033 -1.229 0.368; H 4.408 -0.980 -1.346; H 3.800 0.364 -0.364; C -2.318 -1.197 2.815; C -0.931 -1.223 2.215; C 0.156 -1.284 3.267; O -0.765 -0.040 1.432; H -2.437 -0.311 3.442; H -3.079 -1.170 2.035; H -2.486 -2.082 3.431; H -0.843 -2.100 1.560; H 0.051 -2.186 3.874; H 0.088 -0.414 3.925; H 1.140 -1.289 2.798"}}, {"species": "Me2CO", "name": "acetone", "formula": "C3H6O", "smiles": "CC(C)=O", "spin": "singlet"}], "run_times": ["search over shapes, conformers and spins, with the learned potential OrbMol-v2, 3 runs (10 to 45 atoms): 17 to 447 s each on 4 vCPUs (AMD EPYC, Intel Xeon).", "PBE0-D3(BJ) relaxations and vibrations, in the DFT code, 2 runs (35 to 45 atoms): 210 to 431 s each on 16 vCPUs (AMD EPYC).", "single points in four functionals, with PBE0's charges and bond orders, in the DFT code, 3 runs (35 to 45 atoms): 157 to 375 s each on 16 vCPUs (AMD EPYC).", "PBE0-D3(BJ) relaxations and vibrations, in the DFT code (10 atoms): 15 s on 4 vCPUs (AMD EPYC).", "single points in four functionals, with PBE0's charges and bond orders, in the DFT code (10 atoms): 29 s on 4 vCPUs (AMD EPYC).", "CCSD(T) in a triple-zeta basis, and MP2 in a quadruple-zeta one, in the DFT code, 3 runs (35 to 45 atoms): 54 to 182 s each on one H200.", "CCSD(T) in a triple-zeta basis, and MP2 in a quadruple-zeta one, in the DFT code (10 atoms): 11 s on 8 vCPUs (AMD EPYC).", "search for the saddle point, with the learned potential OrbMol-v2 (45 atoms): 1,924 s on 4 vCPUs (AMD EPYC).", "PBE0-D3(BJ) saddle search and vibrations, in the DFT code (45 atoms): 449 s on 16 vCPUs (AMD EPYC)."]}